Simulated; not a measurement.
{"formula": "TiV15O24", "space_group": "P1", "property": "relaxed structure and formation energy", "method": {"name": "r²SCAN+U (U = 1.4 eV on Ti and 1 eV on V)", "program": "dft", "known_error": "On oxides and halides with a U in our tests, it missed measured formation enthalpies by 0.03 eV per atom and volumes by 1% on average. Its competing phases and elements may have used any of our builds. Put on one zero, their energies agreed within 0.13 meV per atom in nine of ten, but about one magnetic run in fifty ended in another state."}, "notes": ["A learned potential took the relaxation's first steps, and DFT finished it. No distortion of lower symmetry was looked for, except any that an order of spins or orbitals brings, so the crystal may be unstable against one.", "The hull is built from a list of measured and predicted phases of these elements, in the same method. Most of those were relaxed by a learned potential and then loosely by DFT, which in a few left the potential's cell as it was.", "The energies of the metals with a U, and of O₂, F₂ and Cl₂, each have a shift that is fitted to measured formation enthalpies.", "A label such as V1 counts that element's sites, in the structure's order.", "The formation energy is relative to Ti's fitted energy, V's fitted energy and O₂'s fitted energy.", "Our list of phases has no other structure of this formula, so none was compared.", "The relaxed crystal is itself among the listed phases, one from the Materials Project.", "In our tests on oxides, the gap in r²SCAN with a U missed measured ones by 0.5 eV on average, and was about as often too wide as too narrow.", "r²SCAN+U can choose the wrong magnetic order, or give one to a crystal that really has none."], "caution": "Some of these results are doubtful; see the notes after them.", "structure": {"cell": {"a": 5.462, "b": 8.994, "c": 8.998, "alpha": 68, "beta": 84.25, "gamma": 84.41}, "sites": [["Ti", "1a", 0.0021, 0.0034, 0.0002], ["V", "1a", 0.0042, 0.5036, 0.504], ["V", "1a", 0.0092, 0.2542, 0.2535], ["V", "1a", 0.0162, 0.7558, 0.7542], ["V", "1a", 0.407, 0.1078, 0.1012], ["V", "1a", 0.4026, 0.8511, 0.8496], ["V", "1a", 0.404, 0.3541, 0.353], ["V", "1a", 0.4023, 0.5995, 0.6045], ["V", "1a", 0.5065, 0.2521, 0.7523], ["V", "1a", 0.507, 0.5069, 0.0026], ["V", "1a", 0.5068, 0.7543, 0.255], ["V", "1a", 0.512, 0.0033, 0.5035], ["V", "1a", 0.901, 0.6018, 0.1043], ["V", "1a", 0.9066, 0.0989, 0.6008], ["V", "1a", 0.9059, 0.3557, 0.853], ["V", "1a", 0.9066, 0.8521, 0.3556], ["O", "1a", 0.047, 0.8076, 0.9624], ["O", "1a", 0.0537, 0.2032, 0.0574], ["O", "1a", 0.0531, 0.3, 0.4545], ["O", "1a", 0.0583, 0.7037, 0.5556], ["O", "1a", 0.1964, 0.393, 0.7085], ["O", "1a", 0.207, 0.4614, 0.1461], ["O", "1a", 0.2092, 0.9605, 0.6453], ["O", "1a", 0.2081, 0.9, 0.2064], ["O", "1a", 0.3534, 0.0549, 0.9033], ["O", "1a", 0.3563, 0.5489, 0.4038], ["O", "1a", 0.3658, 0.6453, 0.8035], ["O", "1a", 0.3615, 0.1525, 0.3033], ["O", "1a", 0.5513, 0.3024, 0.954], ["O", "1a", 0.5573, 0.2082, 0.5556], ["O", "1a", 0.5588, 0.8022, 0.4526], ["O", "1a", 0.5551, 0.7071, 0.0583], ["O", "1a", 0.7065, 0.3978, 0.2076], ["O", "1a", 0.7025, 0.455, 0.6485], ["O", "1a", 0.7085, 0.9009, 0.7054], ["O", "1a", 0.7138, 0.9615, 0.1436], ["O", "1a", 0.859, 0.6497, 0.3062], ["O", "1a", 0.8597, 0.0501, 0.3983], ["O", "1a", 0.8559, 0.5502, 0.9027], ["O", "1a", 0.8635, 0.145, 0.812]], "relaxed_in": "r²SCAN+U (U = 1.4 eV on Ti and 1 eV on V)", "before_relaxation": {"source": "a calculated one from the Materials Project", "space_group": "P1", "cell": {"a": 5.559, "b": 9.149, "c": 9.16, "alpha": 68.37, "beta": 84.9, "gamma": 84.85}, "sites": [["Ti", "1a", 0, 0, 0], ["V", "1a", 0.0042, 0.5012, 0.5053], ["V", "1a", 0.0048, 0.2526, 0.2539], ["V", "1a", 0.0097, 0.7551, 0.7522], ["V", "1a", 0.4049, 0.1064, 0.1022], ["V", "1a", 0.405, 0.8524, 0.854], ["V", "1a", 0.4071, 0.3528, 0.3556], ["V", "1a", 0.4076, 0.6031, 0.6046], ["V", "1a", 0.5032, 0.2521, 0.754], ["V", "1a", 0.5052, 0.5057, 0.0019], ["V", "1a", 0.5057, 0.7517, 0.2529], ["V", "1a", 0.5073, 0.0019, 0.5031], ["V", "1a", 0.9029, 0.6001, 0.1071], ["V", "1a", 0.9095, 0.0999, 0.6024], ["V", "1a", 0.9089, 0.3549, 0.8558], ["V", "1a", 0.9102, 0.8531, 0.3535], ["O", "1a", 0.0452, 0.8095, 0.9611], ["O", "1a", 0.0513, 0.202, 0.0563], ["O", "1a", 0.053, 0.301, 0.4575], ["O", "1a", 0.0555, 0.7041, 0.5537], ["O", "1a", 0.2025, 0.3992, 0.7076], ["O", "1a", 0.2026, 0.4549, 0.1537], ["O", "1a", 0.2069, 0.9574, 0.6487], ["O", "1a", 0.208, 0.9018, 0.2022], ["O", "1a", 0.3534, 0.057, 0.9031], ["O", "1a", 0.3573, 0.5518, 0.4038], ["O", "1a", 0.3568, 0.6479, 0.8037], ["O", "1a", 0.3603, 0.1501, 0.3033], ["O", "1a", 0.5542, 0.3045, 0.9553], ["O", "1a", 0.5564, 0.2049, 0.5559], ["O", "1a", 0.5558, 0.803, 0.4521], ["O", "1a", 0.557, 0.7042, 0.0577], ["O", "1a", 0.7035, 0.3991, 0.207], ["O", "1a", 0.7044, 0.4528, 0.6535], ["O", "1a", 0.7111, 0.9027, 0.7025], ["O", "1a", 0.7165, 0.9591, 0.1435], ["O", "1a", 0.859, 0.6512, 0.3054], ["O", "1a", 0.8598, 0.0517, 0.399], ["O", "1a", 0.8624, 0.5546, 0.9019], ["O", "1a", 0.8643, 0.144, 0.8127]]}}, "values": {"formation_energy_eV_per_atom": -2.559, "energy_above_hull_meV_per_atom": 6, "band_gap_eV": 0.3, "density_g_per_cm3": 4.88, "volume_Å3_per_atom": 10.17, "magnetic_order": "ferrimagnetic", "kind_of_order_is_decided_in_this_method": false, "net_moment_μB_per_formula_unit": 5.0, "dimensions_of_bonding": 3, "is_polar": true, "nearest_neighbours_Å": {"Ti–O": 1.88, "V–O": 1.92}, "neighbours": {"Ti": "6 O at 1.88 to 2.12 Å [TiO₆ octahedron, uneven bonds, angles 78 to 102°]", "V1, V2, V4, V6, V7, V8, V9, V10, V11, V12, V13, V14 and V15": "6 O at 1.92 to 2.13 Å [VO₆ octahedron, angles 78 to 103°]", "V3 and V5": "6 O at 1.99 to 2.12 Å [VO₆ octahedron, angles 82 to 99°]", "O1, O20 and O24": "1 Ti at 1.88 to 1.91 Å and 3 V at 2.00 to 2.13 Å", "O2, O8 and O9": "3 V at 1.97 to 2.11 Å and 1 Ti at 2.05 to 2.12 Å", "O3, O4, O5, O6, O7, O10, O11, O12, O13, O14, O15, O16, O17, O18, O19, O21, O22 and O23": "4 V at 1.92 to 2.12 Å"}, "shortest_distances_of_other_pairs_Å": {"V–V": 2.68, "Ti–V": 2.84}, "lowest_mixture_of_other_formulas": [{"formula": "V2O3", "space_group": "C2/c", "share_of_atoms": 0.875, "formation_energy_eV_per_atom": -2.517, "structure_is_from": "the Materials Project"}, {"formula": "TiVO3", "space_group": "R-3", "share_of_atoms": 0.125, "formation_energy_eV_per_atom": -2.905, "structure_is_from": "the Materials Project"}], "energy_above_that_mixture_meV_per_atom": 6}, "notes_on_the_results": {"notes": ["Through its 6 O, Ti shares a face with 1 V, edges with 3 V, and corners with 9 V. Through its 6 O, each V shares faces with 0 to 1 Ti and 0 to 1 V, edges with 0 to 1 Ti and 2 to 3 V, and corners with 0 to 2 Ti and 7 to 9 V (V–O–V 118 to 135°).", "The magnetic order is undecided, since the runs disagree on how the lowest states rank.", "Against the structure on which the magnetic orders were first compared, the lowest one's relaxation shifts atoms by up to 0.07 Å.", "Occupations of the d shells' natural orbitals, out of 1 for each spin, with U = 1.4 eV on Ti and 1 eV on V: Ti, majority 0.30, 0.29, 0.19, 0.17, 0.16 and minority 0.29, 0.28, 0.19, 0.18, 0.15; V1, majority 0.96, 0.95, 0.27, 0.23, 0.18 and minority 0.22, 0.21, 0.11, 0.08, 0.07; V2, majority 0.97, 0.94, 0.27, 0.24, 0.19 and minority 0.22, 0.21, 0.11, 0.08, 0.07; V3, majority 0.95, 0.92, 0.47, 0.24, 0.22 and minority 0.19, 0.18, 0.09, 0.07, 0.06. Other sites are left out.", "The electrons with a U may settle in several states, and this is the lowest that a search found in this cell.", "Whether the band gap is direct is left open, since the calculated cell is nearly 4 copies of a smaller one, whose bands it folds together."]}, "run_times": {"relaxation_and_ground_state": ["The learned potential PET-OMat, first guess at the structure, which DFT may not use (40 atoms): 12 s on 4 vCPUs (AMD EPYC).", "r²SCAN+U single point, 64 runs: from 19 s (40 atoms, 18 k-points, spin-polarised, light settings) to 7.6 min (80 atoms, 60 k-points, spin-polarised) on 16 vCPUs (AMD EPYC), summing to 2.0 h.", "r²SCAN+U search for the lowest filling of the orbitals, 2 runs (40 atoms, 8 k-points, spin-polarised, light settings): 93 s to 3.4 min each on 4 vCPUs (AMD EPYC).", "r²SCAN+U relaxation, 4 runs (spin-polarised): from 8.6 min (40 atoms, 96 k-points, 10 steps) to 13 min (80 atoms, 36 k-points, 8 steps) on 16 vCPUs (AMD EPYC), summing to 45 min.", "r²SCAN+U single point with band energies, 2 runs (40 atoms, 120 k-points, spin-polarised): 2.3 min (bands at 46 k-points) and 4.2 min (bands at 179 k-points) on 16 vCPUs (AMD EPYC).", "Together these used 46 vCPU-hours."]}}